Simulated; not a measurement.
{"material": "amorphous SiO₂/largely crystalline HfO₂ with an oxide layer of 75% Sr and 25% Mo", "family": "dipole layers between amorphous silica and largely crystalline hafnia", "design": {"dopant": "Sr", "codopant": "Mo", "share": 25}, "added_cations_1e14_per_cm2": {"Mo": 1.81, "Sr": 5.44}, "method": "Learned potentials made this structure. NEP89 quenched the two films, and PET-MAD relaxed them, and then, with every mass set to 25 u, melted the middle of the stack at 5000 K, held it at 3200 K for 4.5 ps, cooled it to 1400 K in 9 ps and then to 100 K, and relaxed it. r²SCAN at 500 eV (PAW, Γ point, dipole correction) then relaxed it for up to 12 steps, towards 0.12 eV/Å. Atoms tagged 0 stayed where the potentials put them, and those tagged 2 moved as one body. The undoped stacks' and crystalline oxides' values were calculated beforehand in the DFT code, with the same PAW files. A threshold shift is the vacuum step of a blank, which is the same stack with a layer of HfO₂, less this stack's.", "check_against_measurements": "This method missed its check: for six elements, differences between mean shifts were 0.32 V off, where 0.25 was allowed and predicting no change gives 0.44. That supports a large change's direction, and not its size. The other quantities are unchecked. No measured shift was compared for Mo. Measured with Sr alone, in other stacks: the most negative of five caps of unknown dose (Kirsch et al., Applied Physics Letters, 2008), whose shifts were 0.25 to 0.6 V in size (Sivasubramani et al., VLSI Symposium 2007).", "limits": "There is no silicon channel, gate metal or fixed charge, and the layer was put at the interface by hand. The potentials have no explicit long-range electrostatics. PET-MAD's energies favour large dipoles more than r²SCAN's do, so it probably exaggerates differences between layers. The slab's free faces can set its gap. The melt's height is fixed by an assumed volume for each oxide, which the added thickness mostly repeats.", "note": "This is one small glass. Its step scatters from glass to glass by 0.6 to 1.2 V, depending on the layer, so only the mean of many is a prediction. A state's shares are as the DFT code divides it among the atoms, and another division would give other shares.", "zero_of_the_shifts": "The blank only adds HfO₂ to HfO₂, which should shift nothing, yet its vacuum step lies 0.26 ± 0.05 V from that of the stack with no layer, for an unknown cause. So the zero of these shifts is unsure by about that much, and those from the blank were mostly more negative than the measured ones.", "threshold_shift_of_all_cells_V": {"mean": -0.851, "standard_error": 0.081, "cells": 127, "mean_from_the_stack_with_no_layer": -0.588}, "r2SCAN": {"vacuum_step_hafnia_less_silica_eV": -0.308, "slab_gap_eV": 2.985, "highest_filled_state_shares": {"O": 0.95, "Si": 0.0, "Hf": 0.05, "Mo": 0.0, "Sr": 0.0}, "lowest_empty_state_shares": {"O": 0.41, "Si": 0.01, "Hf": 0.01, "Mo": 0.56, "Sr": 0.01}, "threshold_shift_V": -0.239, "largest_force_left_eV_per_angstrom": 0.082, "dopants": {"Mo": {"effective_coordination_number": 3.92, "oxygen_bond_angstrom": 1.765, "share_of_its_oxygens_on_Si": 0.12, "share_of_its_oxygens_on_Hf": 0.12}, "Sr": {"effective_coordination_number": 5.37, "oxygen_bond_angstrom": 2.512, "share_of_its_oxygens_on_Si": 0.38, "share_of_its_oxygens_on_Hf": 0.46}}, "Si_O_Si_bridges": 45, "oxygens_on_one_Si": 7, "O_O_bonds": 0}, "structure_from_the_learned_potentials": {"cell_angstrom": [10.5, 10.5, 29.0], "elements": "O O Si Si O O O O O Si O O O Si Si Si O O Si O Si O O Si O Si O Si O O O O O O O Si Si O Si O Si Si Si O O O Si Si O Si O O O O Si O O Si O O O O O O Si O O O O O Si O Hf O O O O Hf Hf Hf O O O O O Hf O Hf O Hf O O O O Hf Hf O O Hf O O O Hf Hf Hf O O O O Hf O O Hf O O Hf Hf O O O O O O O O Hf O Hf O O O O Hf O O O Hf Hf O Hf O O Hf O O Mo Sr O O Sr O Sr O O O O O Sr O Sr Mo Sr O O", "tags": "01011100010100111110101100111011011000000010000101000001101110110101001122121222111121212111222212121112122211222112112212211112111212212221121211111111111111111111", "positions_angstrom": [[4.548, 9.423, 6.049], [9.907, 3.483, 9.117], [1.286, 8.733, 8.658], [0.671, 2.527, 9.521], [4.142, 9.655, 13.212], [3.896, 1.675, 10.717], [8.358, 1.677, 8.219], [8.595, 7.397, 7.512], [8.01, 4.345, 7.324], [4.65, 5.683, 9.917], [7.079, 8.586, 5.559], [0.395, 1.491, 10.738], [4.397, 6.359, 8.436], [4.321, 5.8, 6.939], [6.796, 6.578, 11.716], [2.96, 0.152, 13.663], [8.9, 8.568, 9.746], [2.284, 6.036, 13.117], [9.463, 5.792, 11.387], [0.946, 1.65, 8.201], [9.389, 7.27, 8.897], [2.76, 8.645, 7.971], [6.263, 1.193, 9.605], [3.313, 3.246, 13.955], [8.089, 6.135, 5.333], [7.242, 4.876, 5.98], [6.696, 5.325, 18.659], [3.567, 2.721, 9.576], [3.79, 6.148, 11.198], [6.336, 0.711, 5.077], [6.197, 6.145, 10.269], [1.723, 3.56, 13.69], [6.229, 2.314, 7.117], [4.256, 6.126, 14.657], [7.981, 5.483, 12.051], [0.662, 1.818, 6.59], [0.393, 9.435, 5.983], [3.767, 2.085, 8.051], [6.037, 2.273, 5.519], [2.039, 2.406, 6.015], [8.977, 3.139, 7.788], [6.831, 1.205, 8.117], [0.724, 0.001, 11.293], [0.237, 0.528, 5.684], [6.647, 10.227, 7.496], [4.456, 2.57, 5.378], [3.451, 2.866, 6.634], [8.979, 8.556, 11.362], [1.895, 8.942, 5.542], [1.077, 4.989, 13.257], [9.952, 2.892, 6.505], [6.951, 3.549, 5.008], [3.434, 4.455, 6.916], [9.718, 8.455, 5.39], [8.378, 7.651, 5.925], [4.602, 4.041, 9.758], [2.053, 3.35, 9.752], [3.227, 8.516, 6.396], [9.778, 9.878, 11.807], [0.12, 4.804, 11.92], [1.728, 0.067, 12.547], [3.613, 6.975, 6.069], [9.108, 6.952, 19.558], [4.203, 4.177, 12.906], [6.135, 9.835, 5.999], [9.121, 5.936, 9.797], [0.512, 7.299, 8.835], [9.88, 7.294, 11.884], [0.296, 9.447, 7.596], [5.799, 5.492, 6.373], [3.977, 5.851, 12.962], [1.36, 9.548, 10.082], [1.395, 0.131, 22.463], [5.23, 8.885, 21.984], [1.038, 7.2, 20.286], [0.027, 0.135, 23.936], [1.073, 1.888, 18.303], [9.232, 1.88, 23.563], [1.394, 7.131, 22.462], [9.232, 8.879, 23.566], [6.114, 6.843, 16.657], [8.39, 7.636, 14.576], [3.92, 5.027, 17.917], [3.808, 0.16, 20.308], [5.275, 7.134, 23.942], [7.398, 7.271, 18.317], [8.087, 0.13, 23.991], [5.049, 5.44, 19.859], [2.507, 1.881, 22.179], [10.411, 5.443, 19.849], [3.564, 1.87, 18.304], [3.844, 3.698, 20.113], [0.028, 7.134, 23.936], [8.087, 3.631, 23.99], [3.98, 8.879, 23.567], [6.644, 7.131, 22.468], [7.416, 8.122, 11.773], [10.48, 5.387, 21.979], [2.393, 0.192, 18.838], [7.755, 1.881, 22.18], [6.361, 0.139, 20.382], [9.11, 0.108, 20.142], [7.395, 3.371, 18.422], [1.395, 3.631, 22.462], [4.883, 8.864, 19.832], [8.086, 7.13, 23.993], [5.276, 0.133, 23.94], [7.756, 5.382, 22.179], [2.432, 0.047, 15.181], [4.943, 1.854, 19.938], [7.758, 8.88, 22.18], [5.276, 3.633, 23.942], [3.979, 5.38, 23.568], [9.156, 3.807, 19.534], [1.135, 3.568, 20.337], [3.98, 1.88, 23.569], [5.112, 5.126, 16.29], [6.395, 7.237, 20.261], [10.48, 8.885, 21.979], [5.229, 5.386, 21.985], [8.764, 8.988, 18.131], [0.027, 3.632, 23.934], [2.834, 3.632, 23.99], [0.946, 9.312, 18.241], [3.644, 9.274, 18.201], [10.176, 1.915, 19.783], [6.405, 3.406, 20.255], [6.644, 0.13, 22.468], [6.276, 9.008, 18.353], [6.445, 3.686, 16.631], [8.75, 1.715, 18.183], [2.835, 0.13, 23.991], [7.618, 0.069, 18.78], [10.48, 1.886, 21.977], [2.508, 8.881, 22.176], [1.094, 0.195, 20.382], [9.231, 5.381, 23.564], [6.643, 3.631, 22.468], [5.228, 1.886, 21.984], [2.394, 3.602, 18.695], [6.214, 1.629, 18.329], [2.834, 7.131, 23.989], [10.216, 8.825, 19.757], [2.507, 5.381, 22.178], [3.914, 7.063, 19.782], [9.624, 6.773, 15.424], [2.353, 7.253, 17.884], [10.485, 5.453, 14.42], [6.878, 2.568, 13.977], [4.826, 1.494, 16.224], [6.95, 0.358, 12.405], [5.994, 2.731, 11.564], [1.129, 5.145, 18.275], [9.173, 0.803, 14.378], [6.573, 0.02, 15.303], [5.607, 6.567, 12.794], [8.863, 6.213, 16.91], [0.199, 10.431, 16.077], [0.379, 7.901, 15.857], [5.67, 8.243, 14.695], [7.458, 0.92, 14.014], [4.988, 10.036, 10.871], [3.663, 1.697, 13.612], [3.79, 3.552, 15.466]]}, "structure_after_r2SCAN": {"cell_angstrom": [10.5, 10.5, 29.0], "elements": "O O Si Si O O O O O Si O O O Si Si Si O O Si O Si O O Si O Si O Si O O O O O O O Si Si O Si O Si Si Si O O O Si Si O Si O O O O Si O O Si O O O O O O Si O O O O O Si O Hf O O O O Hf Hf Hf O O O O O Hf O Hf O Hf O O O O Hf Hf O O Hf O O O Hf Hf Hf O O O O Hf O O Hf O O Hf Hf O O O O O O O O Hf O Hf O O O O Hf O O O Hf Hf O Hf O O Hf O O Mo Sr O O Sr O Sr O O O O O Sr O Sr Mo Sr O O", "tags": "01011100010100111110101100111011011000000010000101000001101110110101001122121222111121212111222212121112122211222112112212211112111212212221121211111111111111111111", "positions_angstrom": [[4.548, 9.423, 6.049], [9.887, 3.488, 9.114], [1.286, 8.733, 8.658], [0.638, 2.521, 9.519], [4.052, 9.659, 13.056], [3.873, 1.67, 10.692], [8.358, 1.677, 8.219], [8.595, 7.397, 7.512], [8.01, 4.345, 7.324], [4.614, 5.679, 9.902], [7.079, 8.586, 5.559], [0.298, 1.478, 10.707], [4.397, 6.359, 8.436], [4.321, 5.8, 6.939], [6.753, 6.527, 11.692], [2.894, 0.154, 13.549], [8.889, 8.57, 9.72], [2.139, 5.984, 12.952], [9.401, 5.752, 11.309], [0.946, 1.65, 8.201], [9.388, 7.272, 8.885], [2.76, 8.645, 7.971], [6.252, 1.213, 9.589], [3.2, 3.239, 13.778], [8.089, 6.135, 5.333], [7.242, 4.876, 5.98], [6.29, 5.329, 18.265], [3.525, 2.719, 9.569], [3.734, 6.23, 11.128], [6.336, 0.711, 5.077], [6.174, 6.057, 10.248], [1.608, 3.484, 13.495], [6.229, 2.314, 7.117], [4.054, 6.196, 14.504], [7.945, 5.441, 12.008], [0.662, 1.818, 6.59], [0.393, 9.435, 5.983], [3.767, 2.085, 8.051], [6.037, 2.273, 5.519], [2.039, 2.406, 6.015], [8.977, 3.139, 7.788], [6.831, 1.205, 8.117], [0.635, -0.008, 11.258], [0.237, 0.528, 5.684], [6.647, 10.227, 7.496], [4.456, 2.57, 5.378], [3.451, 2.866, 6.634], [8.927, 8.517, 11.336], [1.895, 8.942, 5.542], [0.96, 4.92, 13.11], [9.952, 2.892, 6.505], [6.951, 3.549, 5.008], [3.434, 4.455, 6.916], [9.718, 8.455, 5.39], [8.378, 7.651, 5.925], [4.537, 4.048, 9.734], [2.015, 3.34, 9.758], [3.227, 8.516, 6.396], [9.714, 9.84, 11.789], [0.043, 4.722, 11.751], [1.614, 0.076, 12.515], [3.613, 6.975, 6.069], [8.785, 6.958, 19.261], [4.096, 4.185, 12.759], [6.135, 9.835, 5.999], [9.06, 5.925, 9.728], [0.512, 7.299, 8.835], [9.831, 7.247, 11.823], [0.296, 9.447, 7.596], [5.799, 5.492, 6.373], [3.849, 5.858, 12.854], [1.326, 9.558, 10.067], [1.039, 0.148, 22.119], [4.874, 8.902, 21.64], [0.715, 7.212, 19.937], [-0.33, 0.152, 23.592], [0.765, 1.894, 17.951], [8.876, 1.897, 23.219], [1.038, 7.148, 22.118], [8.876, 8.896, 23.222], [5.983, 6.877, 16.323], [8.272, 7.619, 14.348], [3.619, 5.074, 17.628], [3.478, 0.182, 19.986], [4.919, 7.151, 23.598], [7.105, 7.288, 18.031], [7.73, 0.147, 23.647], [4.693, 5.455, 19.533], [2.15, 1.898, 21.835], [10.1, 5.455, 19.505], [3.262, 1.89, 17.982], [3.496, 3.71, 19.79], [-0.329, 7.151, 23.592], [7.73, 3.648, 23.646], [3.623, 8.896, 23.223], [6.287, 7.148, 22.124], [7.363, 8.073, 11.701], [10.123, 5.404, 21.635], [2.098, 0.211, 18.518], [7.398, 1.898, 21.836], [6.032, 0.146, 20.03], [8.784, 0.114, 19.8], [7.101, 3.384, 18.112], [1.038, 3.648, 22.118], [4.576, 8.892, 19.496], [7.73, 7.147, 23.649], [4.919, 0.15, 23.596], [7.399, 5.399, 21.835], [2.398, 0.046, 15.074], [4.621, 1.88, 19.611], [7.401, 8.897, 21.836], [4.919, 3.65, 23.598], [3.622, 5.397, 23.224], [8.835, 3.839, 19.193], [0.802, 3.583, 19.981], [3.623, 1.897, 23.225], [4.942, 5.152, 16.106], [6.072, 7.24, 19.917], [10.124, 8.902, 21.635], [4.872, 5.403, 21.641], [8.474, 8.98, 17.804], [-0.33, 3.649, 23.59], [2.478, 3.649, 23.646], [0.659, 9.317, 17.93], [3.357, 9.304, 17.867], [9.867, 1.921, 19.434], [6.065, 3.451, 19.925], [6.288, 0.147, 22.124], [5.978, 9.015, 18.012], [6.243, 3.671, 16.294], [8.449, 1.733, 17.862], [2.478, 0.148, 23.647], [7.317, 0.08, 18.434], [10.123, 1.903, 21.633], [2.152, 8.898, 21.832], [0.76, 0.225, 20.032], [8.875, 5.398, 23.22], [6.287, 3.648, 22.124], [4.872, 1.903, 21.64], [2.073, 3.616, 18.351], [5.918, 1.656, 18.025], [2.477, 7.148, 23.645], [9.905, 8.832, 19.427], [2.151, 5.398, 21.834], [3.595, 7.102, 19.464], [9.465, 6.707, 15.209], [2.073, 7.261, 17.546], [10.337, 5.36, 14.24], [6.854, 2.638, 13.766], [4.582, 1.456, 15.996], [6.858, 0.347, 12.313], [6.001, 2.783, 11.459], [0.819, 5.158, 17.922], [9.117, 0.894, 14.158], [6.525, 0.109, 15.202], [5.558, 6.497, 12.741], [8.668, 6.149, 16.666], [0.069, 10.355, 15.775], [0.24, 7.82, 15.628], [5.59, 8.308, 14.504], [7.391, 0.983, 13.884], [4.959, 10.037, 10.785], [3.591, 1.692, 13.481], [3.615, 3.582, 15.288]]}, "run_times": ["melt and quench of 2 cells with the learned potential PET-MAD, 64 runs (164 atoms): 2,013 to 4,847 s each on 4 vCPUs (AMD EPYC, Intel Xeon).", "r²SCAN relaxation, 128 runs (164 atoms): 104 to 1,006 s each on 16 vCPUs (AMD EPYC, Intel Xeon).", "HSE06 single point, 4 runs (164 atoms): 482 to 941 s each on 16 vCPUs (AMD EPYC, Intel Xeon)."]}